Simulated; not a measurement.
{"formula": "MnCo2", "space_group": "Cmcm", "property": "surface energy and work function", "of": {"face": "(0 2 1)", "termination": "Mn, with Co at 0.58 Å beneath it as cut"}, "method": {"name": "r²SCAN on a slab", "program": "dft", "known_error": "In our r²SCAN tests on four faces of Fe and Ni, work functions were 0.25 to 1.0 eV too low, and Fe's mean surface energy matched measurement; other magnets' are untested."}, "notes": ["The slab was started in the crystal's magnetic order, and no other was tried at the face.", "The surface stress is rough: in our test on one face of a metal, it went from 0.8 to 1.9 N/m with the mesh and the thickness.", "The moments are sizes, for each element's outermost atoms, however deep those lie. Each is within a sphere whose radius is about 0.4 of its atom's shortest bond, so a change in that bond at the face changes the value by that alone.", "The cut breaks 47.9 Mn–Co (2.47 to 2.85 Å), 19.2 Co–Co (2.47 to 2.85 Å) and 4.8 Mn–Mn (2.83 Å) bonds per nm², for the two new faces together.", "The slab is bare and stoichiometric. A learned potential (PET-OMat) chose its cut and starting positions, from which r²SCAN relaxed it. A reconstruction may have been missed, and no other thickness was tried.", "The remaining notes are on the crystal's structure and ground state.", "r²SCAN puts the magnetic metals Cr, Fe and Co too low in energy beside many of their compounds, so one that has been made can seem unstable, most of all where that element is among its competing phases.", "r²SCAN can give a metal moments that are too large, or that the real one lacks, and can choose the wrong order.", "r²SCAN's large moments on Mn made several metals' volumes over 5% too large in our tests."], "caution": "The crystal's structure or ground state is in some doubt; see the notes after the results.", "values": {"surface_energy_J_per_m2": 2.5, "work_function_eV": 3.85, "tensile_surface_stress_averaged_over_directions_N_per_m": 2.2, "outer_atoms_move_out_from_slab_middle_A": {"Mn": 0.04}, "moment_within_spheres_of_topmost_atoms_μB": {"Mn": 3.9, "Co": 2.14}, "their_moment_within_spheres_in_the_crystal_μB": {"Mn": 3.36, "Co": 2.09}}, "structure": {"cell": {"a": 2.849, "b": 12.211, "c": 4.041}, "sites": [["Mn", "4c", 0, 0.0811, 0.25], ["Co", "4c", 0, 0.4108, 0.25], ["Co", "4c", 0, 0.7544, 0.25]], "relaxed_in": "r²SCAN", "starting_structure": "a calculated one from the Alexandria database", "slab": {"atoms": 24, "thickness_A": 13.5, "surface_cell": {"a": 2.85, "b": 7.46, "gamma": 101.0}}}, "ground_state": {"method": "r²SCAN", "program": "dft", "energy_above_hull_meV_per_atom": 16, "magnetic_order": "ferromagnetic"}, "notes_on_the_results": {"notes": ["The remaining notes are on the crystal's structure and ground state.", "The crystal's relaxation moved far from the starting structure.", "The crystal lies 16 meV per atom above another structure of this formula, one from our own calculations in space group Cmmm."]}, "run_times": {"this_property": ["The learned potential PET-OMat, first guess at the structure, which DFT may not use (6 atoms): 10 s on 4 vCPUs (Intel Xeon).", "The learned potential PET-OMat, screening and relaxations of candidate slabs, 3 runs (at most 96 atoms): from 30 s (1 face) to 3.6 min (15 faces) on 16 vCPUs, summing to 4.8 min.", "r²SCAN relaxation in a fixed cell, 3 runs (spin-polarised, cell with vacuum, 5 steps): from 36 s (12 atoms, 117 k-points) to 69 s (18 atoms, 78 k-points) on 16 vCPUs (AMD EPYC), summing to 2.7 min.", "r²SCAN single point, 6 runs (spin-polarised): from 26 s (6 atoms, 2,907 k-points) to 2.0 min (24 atoms, 152 k-points, cell with vacuum) on 16 vCPUs, summing to 6.1 min.", "Together these used 3.7 vCPU-hours.", "These runs were for 3 cuts of its faces together."]}}